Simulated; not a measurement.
{"formula": "BaUPO2", "space_group": "Cmcm", "property": "magnetic ordering temperature, exchange couplings and magnons", "method": {"name": "r²SCAN fit to collinear orders' energies, with a classical Monte Carlo", "program": "The DFT code and UppASD 6.0.2", "known_error": "Our tests had too few crystals with such spins to give its error."}, "notes": ["These values belong to the calculated collinear order, which may well not be the real one, and another order would have others.", "The couplings are from the energies of collinear orders, with the relaxed crystal held. 15 runs were made, in cells of up to 20 atoms. The k-meshes have 48 to 96 points.", "The Curie–Weiss temperature is much rougher than an ordering temperature, and can have the wrong sign where couplings compete.", "With the same couplings, quantum spins S would have mean-field and Curie–Weiss temperatures (S + 1)/S times as large as these classical ones.", "The remaining notes are on the crystal's structure and ground state.", "A partly filled 5f shell has several states in r²SCAN, and a calculation can end in one that is up to 0.1 eV per atom above the lowest, with another gap and another ranking of the magnetic orders.", "The ground state's moments on uranium are the spins alone, without the orbital moments that spin–orbit coupling brings. The real moments on uranium, and their order, may be quite different, or they may vanish.", "r²SCAN puts the filled 5f levels of uranium too high and the empty ones too low, so the real gap may be much wider than r²SCAN's, as it was by 1.5 to 2 eV in our tests of three dioxides.", "The ground state's two gaps alone don't show whether spin–orbit coupling has inverted the bands.", "With spin–orbit coupling a gap in r²SCAN is usually too narrow, unless the bands are inverted, so it needn't be nearer the real one than the gap without.", "r²SCAN can choose the wrong magnetic order, or give one to a crystal that really has none."], "caution": "Some of these results are doubtful; see the notes after them.", "values": {"neel_temperature_K": null}, "structure": {"cell": {"a": 4.095, "b": 12.618, "c": 8.055}, "sites": [["Ba", "4c", 0, 0.2695, 0.25], ["U", "4a", 0, 0, 0], ["P", "4c", 0, 0.5387, 0.25], ["O", "8f", 0, 0.1487, 0.5517]], "relaxed_in": "r²SCAN", "starting_structure": "a guess, made by putting other elements into another crystal's structure, and relaxing or resizing it with learned potentials"}, "ground_state": {"method": "r²SCAN", "program": "dft", "energy_above_hull_meV_per_atom": 0, "magnetic_order": "antiferromagnetic"}, "notes_on_the_results": {"notes": ["Those differ slightly, which adds to the error of any difference between the runs, and can by itself fail a check.", "The fit is too poor for any of the figures below to be given as a value. Such a misfit comes from couplings of more than two spins, from orbitals that are filled differently in different orders, or from longer couplings than could be fitted.", "They are fitted to E = −Σ J e·e over pairs of unit vectors, so a positive J favours parallel spins. There are 6 couplings, out to 8.1 Å, which take in those of longer bonds. Of the couplings, 4 are too small to tell from none, and taken as none. The fit misses the energies by 13 meV per spin, where those energies span 64 meV per spin. The spins are U 1.0 μB, by the orders' net moments. Spin–orbit coupling is left out, and the functional describes the f moments of U badly, so what follows may be far from the truth.", "The chief couplings in meV, each with the first atom's number of such neighbours and how their spins lie: U–U +12.4 (2 at 4.03 Å, parallel), −3.5 (8 at 7.76 Å, half opposed).", "All of one atom's couplings add up to: U +24.8 meV. In such a sum each counts as positive where it favours this order. In the model, parallel spins lie 14 meV per spin above this order, with the structure held.", "Cooled in UppASD, the model ends in another collinear order, 14 meV per spin below this order. That gain is 53.2% of the cooled state's energy. In that state the U–U pairs at 7.76 Å that are parallel in this order have a mean cosine of −1.00. The gain is under twice what the fit misses its own energies by, so it doesn't show which state is really lower.", "In a classical Monte Carlo (UppASD) the cooled state orders at 154 K, against 205 K in mean field. That state isn't the collinear order that was calculated. The Curie–Weiss temperature is −13 K for these classical spins.", "The remaining notes are on the crystal's structure and ground state.", "Against the structure on which the magnetic orders were first compared, the lowest one's relaxation strains the crystal by up to 1.5% and shifts atoms by up to 0.05 Å."]}, "run_times": {"this_property": ["r²SCAN single point, 6 runs (20 atoms, 48 k-points, spin-polarised): 22 to 42 s each on 16 vCPUs (Intel Xeon), summing to 2.7 min.", "r²SCAN single point, 8 runs (spin-polarised): from 32 s (10 atoms, 96 k-points) to 78 s (20 atoms, 48 k-points) on 4 vCPUs (Intel Xeon), summing to 6.8 min.", "r²SCAN single point (20 atoms, 48 k-points, spin-polarised): 81 s on 4 vCPUs (Intel Xeon).", "UppASD, classical Heisenberg Monte Carlo temperature scan with the model's ground state (4 spins and 20 couplings per cell, supercells of some thousands of spins): 23 s on 16 vCPUs (Intel Xeon).", "Together these used 82 vCPU-minutes."]}}